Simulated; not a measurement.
{"formula": "HgIn4Br4", "space_group": "C2/m", "property": "electric field gradients and quadrupole couplings", "method": {"name": "r²SCAN+rVV10", "program": "dft", "known_error": "These runs use's own PAW data, which differ from the ground state's."}, "notes": ["The gradients are for atoms at rest. Vzz is the tensor's principal value of largest size. A coupling is the size of eQVzz/h, for the isotope's tabulated quadrupole moment Q (Stone, IAEA, INDC(NDS)-0833, 2021). A site's number counts its element's sites in the structure's order.", "Spin–orbit coupling is left out, which can move the gradients at and beside Hg and In. In our tests it moved some heavy elements' by next to nothing, and Bi's in Bi₂Se₃ by over half.", "We haven't compared a gradient at Hg with measurement, so the known error doesn't cover it.", "The remaining notes are on the crystal's structure and ground state.", "The gap in r²SCAN+rVV10 is typically 20 to 30% too narrow, by our tests."], "caution": "Some of these results are doubtful; see the notes after them.", "values": {"sites": {"Hg": {"Vzz_1e21_V_per_m2": -16.6, "asymmetry": 0.85, "Vzz_axis": "at 45° to its shortest bond (to In)", "isotope": "201Hg", "quadrupole_coupling_size_MHz": 156, "highest_NQR_line_MHz": 86.8}, "In1": {"Vzz_1e21_V_per_m2": -4.15, "asymmetry": 0.45, "isotope": "115In", "quadrupole_coupling_size_MHz": 77.4, "highest_NQR_line_MHz": 12.7}, "In2": {"Vzz_1e21_V_per_m2": -7.82, "asymmetry": 0.17, "isotope": "115In", "quadrupole_coupling_size_MHz": 146, "highest_NQR_line_MHz": 24.3}, "Br1": {"Vzz_1e21_V_per_m2": -6.26, "asymmetry": 0.84, "isotope": "79Br", "quadrupole_coupling_size_MHz": 46.7, "highest_NQR_line_MHz": 26.0}, "Br2": {"Vzz_1e21_V_per_m2": -7.87, "asymmetry": 0.52, "isotope": "79Br", "quadrupole_coupling_size_MHz": 58.7, "highest_NQR_line_MHz": 30.6}}}, "structure": {"cell": {"a": 13.72, "b": 6.222, "c": 9.308, "beta": 130.37}, "sites": [["Hg", "2a", 0, 0, 0], ["In", "4i", 0.1217, 0, 0.4105], ["In", "4i", 0.2999, 0, 0.2204], ["Br", "4i", 0.1683, 0, 0.7919], ["Br", "4i", 0.4563, 0, 0.7036]], "relaxed_in": "r²SCAN+rVV10", "starting_structure": "a calculated one from the Alexandria database"}, "ground_state": {"method": "r²SCAN+rVV10", "program": "dft", "energy_above_hull_meV_per_atom": 84, "magnetic_order": "none"}, "notes_on_the_results": {"notes": ["Where the asymmetry is near 1, Vzz's sign and axis say little.", "The remaining notes are on the crystal's structure and ground state.", "The crystal's relaxation moved far from the starting structure."]}, "run_times": {"this_property": ["r²SCAN+rVV10 single point with electric field gradients (9 atoms, 144 k-points): 37 s on 4 vCPUs (Intel Xeon)."]}}